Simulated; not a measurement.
{"formula": "LiLa2NpS6", "space_group": "P2_1/c", "property": "magnetic ordering temperature, exchange couplings and magnons", "method": {"name": "r²SCAN fit to collinear orders' energies, with a classical Monte Carlo", "program": "The DFT code and UppASD 6.0.2", "known_error": "Our tests had too few crystals with such spins to give its error."}, "notes": ["These values belong to the calculated collinear order, which may well not be the real one, and another order would have others.", "The couplings are from the energies of collinear orders, with the relaxed crystal held. 13 runs were made, in cells of up to 40 atoms. The k-meshes have 24 to 48 points.", "The Curie–Weiss temperature is much rougher than an ordering temperature, and can have the wrong sign where couplings compete.", "With the same couplings, quantum spins S would have mean-field and Curie–Weiss temperatures (S + 1)/S times as large as these classical ones.", "The remaining notes are on the crystal's structure and ground state.", "A partly filled 5f shell has several states in r²SCAN, and a calculation can end in one that is up to 0.1 eV per atom above the lowest, with another gap and another ranking of the magnetic orders.", "The ground state's moments on neptunium are the spins alone, without the orbital moments that spin–orbit coupling brings. The real moments on neptunium, and their order, may be quite different, or they may vanish.", "r²SCAN puts the filled 5f levels of neptunium too high and the empty ones too low, so the real gap may be much wider than r²SCAN's.", "r²SCAN can choose the wrong magnetic order, or give one to a crystal that really has none."], "caution": "Some of these results are doubtful; see the notes after them.", "values": {"neel_temperature_K": null}, "structure": {"cell": {"a": 6.699, "b": 7.345, "c": 11.487, "beta": 123.41}, "sites": [["Li", "2a", 0, 0, 0], ["La", "4e", 0.211, 0.0937, 0.7464], ["Np", "2d", 0.5, 0, 0.5], ["S", "4e", 0.1257, 0.1814, 0.4432], ["S", "4e", 0.2574, 0.6925, 0.437], ["S", "4e", 0.3758, 0.0393, 0.2471]], "relaxed_in": "r²SCAN", "starting_structure": "a calculated one from the Alexandria database"}, "ground_state": {"method": "r²SCAN", "program": "dft", "energy_above_hull_meV_per_atom": 85, "magnetic_order": "antiferromagnetic", "kind_of_order_is_decided_in_this_method": false}, "notes_on_the_results": {"notes": ["Because of the f moments of Np, none of the figures below is given as a value.", "They are fitted to E = −Σ J e·e over pairs of unit vectors, so a positive J favours parallel spins. There are 4 couplings, out to 7.3 Å, which take in those of longer bonds. The fit misses the energies by 0.08 meV per spin, where those energies span 1.3 meV per spin. So large a misfit could hide weak couplings that matter, so the results are rough. The spins are Np 2.0 μB, by the orders' net moments. Spin–orbit coupling is left out, and the functional describes the f moments of Np badly, so what follows may be far from the truth.", "The chief couplings in meV, each with the first atom's number of such neighbours and how their spins lie: Np–Np +0.18 (2 at 6.70 Å, parallel), −0.11 (4 at 6.82 Å, half opposed), +0.16 (4 at 7.00 Å, half opposed), −0.21 (2 at 7.35 Å, opposed).", "All of one atom's couplings add up to: Np +0.78 meV. In such a sum each counts as positive where it favours this order. In the model, parallel spins lie 0.32 meV per spin above this order, with the structure held.", "Cooled in UppASD, the model ends in a spiral or canted state, 0.01 meV per spin below this order. That gain is 1.5% of the cooled state's energy. In that state the Np–Np pairs at 7.00 Å that are opposed in this order have a mean cosine of +0.17, and the Np–Np pairs at 7.00 Å that are parallel in this order have a mean cosine of 0.00. The gain is under twice what the fit misses its own energies by, so it doesn't show which state is really lower.", "In a classical Monte Carlo (UppASD) the cooled state orders at 1.3 K, against 3.0 K in mean field. That state isn't the collinear order that was calculated. In one direction the order has next to no stiffness, so the Monte Carlo's figure depends much on the shape of the sample that was simulated, and isn't given as a value. The Curie–Weiss temperature is +0.55 K for these classical spins.", "The remaining notes are on the crystal's structure and ground state.", "The magnetic order is undecided, since the lowest states are too close to rank with confidence.", "The gap depends on the order: in r²SCAN and on the same k-points, another state, with a net moment of 2.0 μB per formula unit, has a gap that is 0.18 eV narrower."]}, "run_times": {"this_property": ["r²SCAN single point, 13 runs (spin-polarised): from 36 s (20 atoms, 48 k-points) to 5.8 min (40 atoms, 24 k-points) on 16 vCPUs, summing to 32 min.", "UppASD, classical Heisenberg Monte Carlo temperature scan with the model's ground state and spin waves (4 spins and 24 couplings per cell, supercells of some thousands of spins): 83 s on 16 vCPUs (AMD EPYC).", "Together these used 8.8 vCPU-hours."]}}